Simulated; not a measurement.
{"formula": "Sr4Sn2N", "space_group": "I4_1/amd", "property": "magnetic moments under pressure", "method": {"name": "r²SCAN, from cells of slightly less and more volume with the shape and atoms relaxed, at 0 K", "program": "dft", "known_error": "In our tests of r²SCAN on three strongly magnetic metals, the net moment's fall with pressure was within 12% of the measured one in two of them, but three times too small in YFe₂, and in 29 crystals whose d ln m/d ln V was 1 or more, another meta-GGA found no magnetic order in half, and typically differed by a factor of two in the rest."}, "notes": ["The values leave out spin–orbit coupling."], "caution": "Some of these results are doubtful; see the notes after them.", "values": {"log_moment_slope_with_log_volume": -0.17, "hydrostatic_bulk_modulus_GPa": 39.8}, "structure": {"origin_choice": 2, "cell": {"a": 5.228, "c": 30.198}, "sites": [["Sr", "8e", 0, 0.25, 0.1238], ["Sr", "8e", 0, 0.25, 0.7916], ["Sn", "8e", 0, 0.25, 0.2878], ["N", "4a", 0, 0.75, 0.125]], "relaxed_in": "r²SCAN", "starting_structure": "a calculated one, made by putting other elements into a structure from the Materials Project or the Crystallography Open Database and relaxing it with the learned potential PET-OMat"}, "ground_state": {"method": "r²SCAN", "program": "dft", "energy_above_hull_meV_per_atom": 81, "magnetic_order": "ferromagnetic", "kind_of_order_is_decided_in_this_method": false}, "notes_on_the_results": {"notes": ["With 2% less and more volume (steps of 0.02 in ln V), and the shape and atoms relaxed, in the same magnetic order, the pressure changes by +0.83 and −0.76 GPa, which is a bulk modulus of 39.8 GPa. Each 1% of volume changes a by 0.29% and c by 0.42%.", "The integral of the spin density's size, which is 0.09 μB per atom, changes by +0.32% when squeezed and by −0.37% when stretched, so d ln m/d ln V is −0.17. The net moment changes by +0.003 and −0.002 μB per formula unit.", "Its elastic constants didn't settle whether the structure is mechanically stable, and these results are for it with its symmetry kept.", "The remaining notes are on the crystal's structure and ground state.", "The magnetic order is undecided, since a rougher run with opposed spins, which are slight within the atomic spheres, ended near or below parallel spins and wasn't followed up. DFT often gives a metal weak moments that the real one lacks, so this one's may not be real."]}, "run_times": {"this_property": ["r²SCAN relaxation in a fixed cell, 5 runs (14 atoms, 256 k-points, spin-polarised): from 28 s (3 steps) to 57 s (4 steps) on 16 vCPUs (AMD EPYC), summing to 3.1 min."]}}